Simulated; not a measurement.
{"formula": "LiBO2", "space_group": "I-42d", "property": "point defect", "of": {"defect": "N on O's site"}, "method": {"name": "r²SCAN supercell at one k-point, searched from several starting structures in PBEsol, relaxed in VASP, given its energies by single points in our DFT code, corrected for its size, and set against HSE06's band edges", "program": "VASP 6.6.1 for the supercells' structures, with our DFT code for their energies, our DFT code for the band edges and the permittivity, our DFT code for the search for higher spins, and pydefect 0.10.1 for the correction", "known_error": "Twenty-four acceptors' levels were 0.26 eV from measured ones on average, and mostly too deep; formation energies were 0.5 eV off for Schottky and Frenkel pairs, nearly all in halides, and a like calculation of neutral oxygen vacancies was 0.8 eV off. All those tests but the oxygen vacancies' had VASP's energies for the supercells, and not our DFT code's. For those energies the cells weren't relaxed again in our DFT code, which would usually change the energies only slightly. A capture's relaxation and emission peak are more sensitive to that."}, "notes": ["Charges from +3 to −1 were calculated, in a supercell of 128 atoms whose images lie 10.6 Å apart. There, at one mean-value k-point, away from Γ, VASP relaxed 15 defect structures with PBEsol, and then, with r²SCAN, the best at each charge that the defect held. A relaxation stops, often at its first step in the second functional, once it is predicted to gain under 4 meV more in the first or 8 meV in the second, and that gain is counted. One that runs out of steps may have up to 50 meV left. The size correction (after Kumagai and Oba) uses a static permittivity of 6.5 to 9.9 by axis.", "The remaining notes are on the crystal's structure and ground state.", "The measured crystal that matches it was made under high pressure, and may be only metastable at normal pressure.", "The gap in r²SCAN is typically 20 to 30% too narrow, by our tests."], "caution": "Some of these results are doubtful; see the notes after them.", "structure": {"cell": {"a": 4.177, "c": 6.535}, "sites": [["Li", "4a", 0, 0, 0], ["B", "4b", 0, 0, 0.5], ["O", "8d", 0.3412, 0.25, 0.125]], "relaxed_in": "r²SCAN", "starting_structure": "a measured one from the Crystallography Open Database"}, "values": {"host_band_gap_eV": 9.21, "stable_charges": null, "transition_levels": [{"charges": "+2/+1", "above_valence_band_eV": 1.43, "below_conduction_band_eV": 7.78}, {"charges": "+1/0", "above_valence_band_eV": 1.75, "below_conduction_band_eV": 7.46}, {"charges": "0/-1", "above_valence_band_eV": 3.46, "below_conduction_band_eV": 5.76}], "formation_energy_with_fermi_level_at_valence_band_top_eV": {"+3": null, "+2": -0.37, "+1": null, "0": 2.81, "-1": 6.27}, "formation_energy_with_fermi_level_in_mid_gap_eV": 1.66, "growth_for_these_energies": {"favours_the_defect": "most", "chemical_potentials_from_elements_at_0_K_eV": {"N": -1.03, "O": -3.45}, "in_equilibrium_with": ["N₂ gas at 1000 K and 1 bar", "solid BN from the Materials Project", "solid Li₃BO₃ from the Materials Project"]}, "unpaired_electrons": {"+2": 1, "+1": null, "0": 1, "-1": 0}, "capture_of_a_carrier": {"charge_before": 0, "captures": "electron", "zero_phonon_line_eV": 5.76, "relaxation_energy_eV": 1.35, "mean_phonon_energy_meV": 120, "huang_rhys_factor": 11.2, "classical_barrier_to_nonradiative_capture_eV": 3.6, "emission_peak_if_radiative_eV": 4.41, "emission_width_at_300_K_eV": 0.96}}, "ground_state": {"method": "r²SCAN", "program": "our DFT code", "energy_above_hull_meV_per_atom": 0, "magnetic_order": "none"}, "notes_on_the_results": {"notes": ["Aligned by the mean electrostatic potential, HSE06's valence-band top lies 0.90 eV below r²SCAN's, and its conduction-band bottom 0.20 eV above r²SCAN's, whose gap is 8.11 eV with the supercell's settings. Unless it is said below, a deep level stays put while those edges move, so its depth changes by that edge's shift.", "The formation energies and levels are from single points in our DFT code with r²SCAN, at the same k-point, on the structures that VASP relaxed: the perfect cell's and the defect's at charges of +3, +2, +1, 0 and −1. The elements' energies are our DFT code's too, as the chemical potentials are. The structures, the spins, the orbitals that decide which states count and the relaxation that follows a capture are VASP's. So are r²SCAN's own gap and band edges above.", "At a charge of −1, it has 2 B at 1.44 Å and 2 Li at 1.92 Å, where O had 2 B at 1.48 Å and 2 Li at 1.95 Å. At a charge of 0, with one unpaired electron and 72% of the atoms' spin on one N, it has 2 B at 1.51 Å and 2 Li at 2.01 Å, where O had 2 B at 1.48 Å and 2 Li at 1.95 Å. At a charge of +1, it has 2 B at 1.53 Å, 1 O at 1.58 Å and 2 Li at 1.99 to 2.15 Å, where O had 2 B at 1.48 Å and 2 Li at 1.95 Å, and lies 0.3 Å off the site. At a charge of +2, with one unpaired electron and 61% of the atoms' spin on one N, it has 1 O at 1.40 Å and 2 B at 1.57 to 1.62 Å, where O had 2 B at 1.48 Å and 2 Li at 1.95 Å (of which 2 Li are now 2.22 to 2.34 Å away), and lies 0.3 Å off the site, and one O atom has moved 0.8 Å towards the defect's site.", "Where a closed shell's last filled and first empty orbitals lay close in energy and were at least partly localised, our DFT code relaxed it in r²SCAN both without spin and as a triplet. For the charge of +3, where they lay 0.47 eV apart, the triplet was then relaxed in VASP too, and there it lies 0.23 eV lower than the closed shell, and so takes its place. No state with opposed spins and no net moment was sought.", "At a charge of 0 the defect can capture an electron from the conduction-band bottom, which frees 5.76 eV. The atoms then move, by 1.2 amu^½ Å in mass-weighted distance, and give 1.35 eV to phonons, so the emission peaks at 4.41 eV. Of that relaxation, 0.46 eV is the correction for the cell's size, mostly for the ions' polarisation beyond it. The motion and its forces are only those within the cell. By the forces that set off that motion, the phonons' mean energy is 120 meV, and so the Huang–Rhys factor is 11. That makes the band 0.95 eV wide at half its height in the cold, and 0.96 eV at 300 K. The two states' parabolas cross 3.6 eV up, which is the classical barrier to capture without light. Any error in HSE06's gap passes into these energies. Stiff modes rule the phonons' mean energy, so the Huang–Rhys factor is a lower bound. In our tests in GaN, this method's emission peaks were 0.15 to 0.9 eV too low.", "N₂ and O₂ are taken as no richer than at 1000 K and 1 bar, and all else is at 0 K. With the Fermi level near enough to the valence-band top, or less than 2.94 eV below the conduction-band bottom, its energy is below zero, so it would form until it had pushed the Fermi level back.", "The size correction reaches 2.3 eV, so the energy at a charge of +3 is less sure. Only the nearest neighbours are listed, so longer bonds may be left out. HSE06 often makes so wide a gap too narrow, by a few tenths of an eV or, in the widest, by over 2 eV, so levels may lie further from one edge or both than is given, and one just inside the true gap may be missed. The edges' error also passes into the formation energies of charged states, and of those with a shallow or localised carrier.", "With two or more holes, this defect may have a lower structure than the search found, since the atoms around it can then bond or move in more ways than were tried. So the values that this is likeliest to change aren't given, and the others are for the structures that were found."]}, "run_times": {"this_property": ["Our DFT code, r²SCAN single point (8 atoms, 144 k-points): 5 s on 4 vCPUs (AMD EPYC).", "Our DFT code, HSE06 single point with band energies (8 atoms, 5×5×5 k-mesh, bands at 3 k-points): 12 s on 16 vCPUs (AMD EPYC).", "Our DFT code, r²SCAN single point with band energies (8 atoms, 7×7×7 k-mesh, bands at 4 k-points): 5 s on 4 vCPUs (AMD EPYC).", "Our DFT code, r²SCAN DFPT Γ-point phonons, permittivity and Born charges with their ground state (8 atoms, 144 k-points, further k-points of its own for the field's response): 16 s on 4 vCPUs (AMD EPYC).", "pydefect, finite-size charge corrections, 20 runs: 2 to 5 s each on 4 vCPUs (AMD EPYC), summing to 60 s.", "Our DFT code, r²SCAN relaxation of a supercell's atoms, to compare its spins, 2 runs (128 atoms, 1 k-point): 49 s (3 steps) and 6.7 min (spin-polarised, 11 steps) on 4 vCPUs (Intel Xeon).", "Our DFT code, r²SCAN single point, 6 runs (128 atoms, 1 k-point): from 34 s (charged cell) to 85 s (spin-polarised) on 4 vCPUs (Intel Xeon), summing to 5.2 min.", "Its runs, timed or not, include those on the perfect crystal, and any on an element, but not those behind its hull of competing phases."]}}